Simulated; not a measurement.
{"subject": "InAlP₂ with Te on 6.25% of the P sites (1.4×10²¹ cm⁻³)", "series": ["Dopants on 6.25% of the P sites of InAlP₂ (1.4×10²¹ cm⁻³)", "Te on P in InAlP₂"], "host": {"name": "InAlP₂", "space_group": "P-4m2", "conventional_vectors_ang": {"a": [0.0, -4.016, 0.0], "b": [4.016, 0.0, 0.0], "c": [0.0, 0.0, 5.694]}, "about": "Its lattice was relaxed beforehand in our DFT code, with r²SCAN. It's an ordered model of an alloy whose real crystals are usually disordered.", "conduction_edge_at": "M", "valence_edge_at": "Γ"}, "cell": {"about": "One neutral dopant in a periodic cell with the undoped lattice, so the dopants form an ordered array, all of them substitutional, with no pairs, clusters or compensating defects. It doesn't show whether so much can be dissolved, or how much of it would be active in a real sample. In particular, one neutral dopant can't form a negative DX centre by taking another's electron.", "formula": "In8Al8P15Te", "nearest_dopants_apart_ang": 9.8, "vectors_ang": [[0.0, 8.033, 5.694], [8.033, 0.0, -5.694], [0.0, 8.033, -5.694]]}, "structure": {"method": "r²SCAN in VASP 6.6.1 (our patched build), on a k-mesh of 3×3×3, through Γ, with our own optimiser. PBEsol first relaxed 6 starts with no symmetry in a cell of 64 atoms: the dopant on its site, with its neighbours moved out or in, with a bond broken in either of two ways, and shaken. r²SCAN then relaxed the lowest few there, each with the symmetry that it nearly had, and the best once more with no symmetry and a bond stretched. The lowest, and up to three others that might be lower at this concentration, were then relaxed in this cell. A form with less symmetry is taken only if it's lower by about 0.03 eV. In r²SCAN, a dopant whose valence differs from the replaced atom's began with a moment, and unless one is given lost it, or was lower without it. A hybrid's own relaxation, which wasn't run, might trap a carrier that this leaves free.", "site": "P site, beside 2 Al and 2 In", "point_group": "mm2", "keeps_the_site's_symmetry": true, "dopant's_move_ang": 0.04, "bonds_ang": ["Al 2.686", "Al 2.686", "In 2.848", "In 2.848"], "the_replaced_atom's_bonds_ang": ["Al 2.389", "Al 2.389", "In 2.538", "In 2.538"], "atoms_near_the_dopant_ang": ["Te 0.000 0.000 0.000", "Al 2.235 0.000 1.489", "Al -2.235 0.000 1.489", "In 0.000 -2.278 -1.709", "In 0.000 2.278 -1.709", "P 2.017 -2.032 2.655", "P -2.017 2.031 2.655", "P 2.017 2.031 2.655", "P -2.017 -2.031 2.655", "P 0.000 4.049 0.068", "P 0.000 -4.049 0.068", "P 4.069 0.000 0.031", "P -4.069 0.000 0.031"]}, "lattice_strain": {"method": "r²SCAN in VASP 6.6.1 (our patched build): the doped cell's stress, less the undoped cell's and corrected for the plane waves' cutoff and the forces left on its atoms, over the host's stiffness. This is the strain that would free the cell, to first order, averaged over the dopant's orientations. It includes the free carriers' own effect. The bands below are at the undoped lattice, and the gap's further change is the undoped host's under this strain, in r²SCAN.", "known_error": "Against measured lattices, for 17 dopants in Si, Ge, diamond, GaAs, GaSb and two oxides, the median error in the strain over the dopants' density was 0.25 Å³, or 9%, with every sign right, which passed our check. In those oxides, Nb's in SrTiO₃ was 1% too large, and Sn's in In₂O₃ 37% too small. It has no layered host. ", "mean_linear_strain_percent": 0.671, "by_axis_percent": {"across c": 0.425, "along c": 1.163}, "linear_strain_over_the_dopants'_density_ang3": 4.93, "gap's_further_change_eV": 0.01}, "bands": {"method": "Each method is a self-consistent run in VASP 6.6.1 (our patched build) on the structure above, with a Gaussian smearing of 0.08 eV and no spin–orbit coupling. Our own script unfolds its orbitals by projecting them on the host's Bloch states. A doped cell's band edge is where most of the weight of the host's edge state has gone, so the dopant's own states may lie in the gap beyond it. Where the dopant splits degenerate states, an edge or valley is the mean of those that fold onto one k-point of the cell. Changes are from the same cell with no dopant, and an edge's own shift is against the mean potential at the cores of the host's atoms beyond the dopant's neighbours. A share on an atom is that of the weight within all the atoms' spheres. Carriers count as free where over half of their orbital (or 35%, if that gives a whole number of them) lies on the host's few states nearest the edge, or nearly all on its nearest dozen, and the edge itself holds some. Two filled orbitals that share one such state evenly count as one. The plane waves reach 330 eV, with the PAW files Al_GW, In_d_GW, P_GW and Te_GW. The undoped host's Fermi surface for that many carriers comes from fine k-meshes of its primitive cell, in the same method, at 0 K, and gives the rigid bands' values. The unfolded band's shift and slope at 4 pairs of k-points then give the values with the dopant, and those with the same carriers in a uniform background in its place. Those points lie away from the array's Bragg planes, on HSE06's surface for the nearest of 0.5, 1, 2 or 3 carriers in the cell. An ordered array also slows an orbital just by mixing in the host's states that it folds nearby, as a random alloy wouldn't. So the slope is divided by that which the same mixture of up to 14 of the nearest would have in the rigid bands. The Fermi level and the edges keep the array's repulsion between those states, except among nearly level ones, whose mean is taken. The optical mass is ne²/ε₀ωp², with ωp unscreened, so a measured plasma edge lies lower by about √ε∞. It has no enhancement by phonons. None of these functionals has the carriers' dynamical screening, which narrows a real doped crystal's gap, and only the hybrid has part of their exchange.", "known_error": "The masses missed our check against measured plasma energies: for 10 pairs of host and dopant, HSE06's median error was 32%, and the meta-GGAs' 19 to 34%. In HSE06, Mo in In₂O₃ got no mass, and counts as a miss. P in Ge was within 1%, Sn in In₂O₃ about 10% too light, C in GaAs 45% too heavy, and Nb in SrTiO₃ 65% too light. Two labs' masses for Al in ZnO themselves differ by a factor of 1.8. The rise of the absorption edge, or of the Fermi level over the valence edge, missed our check: for 10 donors in oxides and GaN, HSE06's was always above the measured one, by a median of 0.24 eV, or 82%, and the meta-GGAs' by 0.23 to 0.29 eV. It had the right order in 39 of the 41 pairs of one lab's samples that differ by over 0.05 eV. The gap's narrowing by carriers missed our check: for Si in β-Ga₂O₃ and Zn in GaAs, HSE06 gave only about 12% of that inferred from measurements, and the meta-GGAs about 5%. In our tests on F in ZnO and Al in Si, a cutoff of 620 eV with finer grids moved the meta-GGAs' change of gap, Fermi level and mass by at most 1%. For Al in 54 atoms of Si, a finer k-mesh moved HSE06's by 3%, 1% and under 1%. The array's shape matters. For 147 dopants in two shapes of cell, scaled to one concentration, r²SCAN's change of gap differed by a median of 0.012 eV (28% of it), and for one in ten by over 0.04 eV, or more than its own size. Between two shapes of cell, for 120 donors and acceptors in r²SCAN, the dopant's effect on the Fermi level differed by a median of 0.006 eV (2% of its depth), and for one in ten by over 0.04 eV (9%). Its effect on the mass differed by under 4% of the mass for nine in ten. ", "HSE06, a screened hybrid": {"k_mesh": "2×2×2, shifted off Γ", "spin": "It was run without spin.", "outcome": "Each dopant gives 1 free electron to the host's conduction band, or 1.4×10²¹ cm⁻³.", "undoped_gap_eV": 2.266, "gap_change_eV": -0.115, "conduction_edge": {"shift_eV": -0.18, "weight_kept_percent": 89, "on_the_dopant_percent": 2.5, "split_between": [{"shift_eV": -0.46, "weight_percent": 39}, {"shift_eV": 0.042, "weight_percent": 49}, {"shift_eV": 0.237, "weight_percent": 10}]}, "valence_edge": {"shift_eV": -0.065, "weight_kept_percent": 99, "on_the_dopant_percent": 7.2}, "next_valleys": [{"band": "conduction", "at": "0.21 of the way from Γ to Z", "from_the_edge_when_undoped_eV": 0.135, "change_eV": 0.073}, {"band": "conduction", "at": "R", "from_the_edge_when_undoped_eV": 0.323, "change_eV": 0.103}], "free_electrons": {"with_the_dopant": {"fermi_level_above_the_conduction_edge_eV": 0.431, "fermi_level_above_the_valence_edge_eV": 2.582, "optical_mass_in_electron_masses": 0.406, "unscreened_plasma_energy_eV": 2.15}, "undoped_in_a_uniform_background": {"gap_change_eV": -0.07, "fermi_level_above_the_conduction_edge_eV": 0.437, "optical_mass_in_electron_masses": 0.428, "unscreened_plasma_energy_eV": 2.09}, "undoped_with_rigid_bands": {"fermi_level_above_the_conduction_edge_eV": 0.415, "optical_mass_in_electron_masses": 0.436, "optical_mass_by_axis": {"across c": 0.485, "along c": 0.362}, "unscreened_plasma_energy_eV": 2.08, "states_at_the_fermi_level_per_eV_cm3": 6.9e+21}}, "band_at_the_fermi_surface": {"slope_over_the_undoped_band's": 1.07, "at_each_pair_of_k_points": [1.05, 1.1, 1.1], "with_only_the_seven_nearest_put_down_to_the_array": 1.07, "with_the_array's_own_slowing": 1.07, "weight_kept_percent": 90, "on_the_dopant_percent": 3.5, "mostly_in_its_shell": "d", "on_the_replaced_atom_when_undoped_percent": 2.2}}, "r²SCAN, a meta-GGA": {"k_mesh": "6×6×6, shifted off Γ", "spin": "It was run without spin.", "outcome": "Each dopant gives 1 free electron to the host's conduction band, or 1.4×10²¹ cm⁻³.", "undoped_gap_eV": 1.919, "gap_change_eV": -0.06, "conduction_edge": {"shift_eV": -0.128, "weight_kept_percent": 89, "on_the_dopant_percent": 2.4, "split_between": [{"shift_eV": -0.363, "weight_percent": 40}, {"shift_eV": 0.063, "weight_percent": 49}, {"shift_eV": 0.269, "weight_percent": 9}]}, "valence_edge": {"shift_eV": -0.068, "weight_kept_percent": 99, "on_the_dopant_percent": 7.0}, "next_valleys": [{"band": "conduction", "at": "0.21 of the way from Γ to Z", "from_the_edge_when_undoped_eV": 0.133, "change_eV": 0.051}, {"band": "conduction", "at": "R", "from_the_edge_when_undoped_eV": 0.264, "change_eV": 0.055}], "free_electrons": {"with_the_dopant": {"fermi_level_above_the_conduction_edge_eV": 0.382, "fermi_level_above_the_valence_edge_eV": 2.241, "optical_mass_in_electron_masses": 0.433, "unscreened_plasma_energy_eV": 2.08}, "undoped_in_a_uniform_background": {"gap_change_eV": -0.021, "fermi_level_above_the_conduction_edge_eV": 0.383, "optical_mass_in_electron_masses": 0.443, "unscreened_plasma_energy_eV": 2.06}, "undoped_with_rigid_bands": {"fermi_level_above_the_conduction_edge_eV": 0.377, "optical_mass_in_electron_masses": 0.443, "optical_mass_by_axis": {"across c": 0.495, "along c": 0.366}, "unscreened_plasma_energy_eV": 2.06, "states_at_the_fermi_level_per_eV_cm3": 7.2e+21}, "rigid_bands'_change_with_spin_orbit_coupling": {"fermi_level's_depth_eV": 0.023, "optical_mass_percent": 1}}, "band_at_the_fermi_surface": {"slope_over_the_undoped_band's": 1.02, "at_each_pair_of_k_points": [1.03, 0.95], "with_only_the_seven_nearest_put_down_to_the_array": 1.02, "with_the_array's_own_slowing": 1.03, "weight_kept_percent": 93, "on_the_dopant_percent": 3.3, "mostly_in_its_shell": "d", "on_the_replaced_atom_when_undoped_percent": 2.1}}, "TASK, a meta-GGA made for band gaps": {"k_mesh": "6×6×6, shifted off Γ", "spin": "It was run without spin.", "outcome": "Each dopant gives 1 free electron to the host's conduction band, or 1.4×10²¹ cm⁻³.", "undoped_gap_eV": 2.309, "valence_edge": {"shift_eV": -0.07, "weight_kept_percent": 99, "on_the_dopant_percent": 6.8}, "next_valleys": [{"band": "conduction", "at": "0.21 of the way from Γ to Z", "from_the_edge_when_undoped_eV": 0.373, "change_eV": -0.004}, {"band": "conduction", "at": "R", "from_the_edge_when_undoped_eV": 0.367, "change_eV": 0.03}], "free_electrons": {"with_the_dopant": {"fermi_level_above_the_valence_edge_eV": 2.761, "optical_mass_in_electron_masses": 0.46, "unscreened_plasma_energy_eV": 2.02}, "undoped_in_a_uniform_background": {"fermi_level_above_the_conduction_edge_eV": 0.531, "optical_mass_in_electron_masses": 0.454, "unscreened_plasma_energy_eV": 2.03}, "undoped_with_rigid_bands": {"fermi_level_above_the_conduction_edge_eV": 0.54, "optical_mass_in_electron_masses": 0.454, "optical_mass_by_axis": {"across c": 0.503, "along c": 0.38}, "unscreened_plasma_energy_eV": 2.03, "states_at_the_fermi_level_per_eV_cm3": 6.9e+21}}, "band_at_the_fermi_surface": {"slope_over_the_undoped_band's": 0.99, "with_only_the_seven_nearest_put_down_to_the_array": 0.98, "with_the_array's_own_slowing": 0.96, "weight_kept_percent": 94, "on_the_dopant_percent": 3.6, "mostly_in_its_shell": "p", "on_the_replaced_atom_when_undoped_percent": 2.4}, "notes": ["This method puts another state lowest at the conduction edge's k-point than the others do, so its edge and its change of gap are that state's."]}, "LAK, a meta-GGA made for gaps and bonding": {"k_mesh": "6×6×6, shifted off Γ", "spin": "It was run without spin.", "outcome": "Each dopant gives 1 free electron to the host's conduction band, or 1.4×10²¹ cm⁻³.", "undoped_gap_eV": 2.322, "gap_change_eV": -0.064, "conduction_edge": {"shift_eV": -0.127, "weight_kept_percent": 89, "on_the_dopant_percent": 2.7, "split_between": [{"shift_eV": -0.361, "weight_percent": 40}, {"shift_eV": 0.06, "weight_percent": 49}, {"shift_eV": 0.221, "weight_percent": 9}]}, "valence_edge": {"shift_eV": -0.063, "weight_kept_percent": 99, "on_the_dopant_percent": 7.0}, "next_valleys": [{"band": "conduction", "at": "0.21 of the way from Γ to Z", "from_the_edge_when_undoped_eV": 0.137, "change_eV": 0.042}, {"band": "conduction", "at": "R", "from_the_edge_when_undoped_eV": 0.324, "change_eV": 0.045}], "free_electrons": {"with_the_dopant": {"fermi_level_above_the_conduction_edge_eV": 0.36, "fermi_level_above_the_valence_edge_eV": 2.618, "optical_mass_in_electron_masses": 0.473, "unscreened_plasma_energy_eV": 1.99}, "undoped_in_a_uniform_background": {"gap_change_eV": 0.0, "fermi_level_above_the_conduction_edge_eV": 0.355, "optical_mass_in_electron_masses": 0.487, "unscreened_plasma_energy_eV": 1.96}, "undoped_with_rigid_bands": {"fermi_level_above_the_conduction_edge_eV": 0.358, "optical_mass_in_electron_masses": 0.486, "optical_mass_by_axis": {"across c": 0.54, "along c": 0.406}, "unscreened_plasma_energy_eV": 1.96, "states_at_the_fermi_level_per_eV_cm3": 7.4e+21}}, "band_at_the_fermi_surface": {"slope_over_the_undoped_band's": 1.03, "at_each_pair_of_k_points": [1.03, 1.08, 0.96], "with_only_the_seven_nearest_put_down_to_the_array": 1.03, "with_the_array's_own_slowing": 1.03, "weight_kept_percent": 93, "on_the_dopant_percent": 3.6, "mostly_in_its_shell": "d", "on_the_replaced_atom_when_undoped_percent": 2.2}}}, "run_times": ["PBEsol relaxation of a doped cell in VASP, 6 runs (64 atoms): 221 to 439 s each on 8 vCPUs (AMD EPYC, Intel Xeon).", "r²SCAN relaxation of a doped cell in VASP, 2 runs (64 atoms): 857 to 1,737 s each on 32 vCPUs (AMD EPYC).", "r²SCAN relaxation of a doped cell in VASP (32 atoms): 531 s on 8 vCPUs (AMD EPYC).", "r²SCAN bands of the doped cell in VASP (32 atoms): 1,161 s on 16 vCPUs (Intel Xeon).", "r²SCAN stress of the doped cell in VASP (32 atoms): 691 s on 16 vCPUs (AMD EPYC).", "r²SCAN stress of the undoped cell in VASP (32 atoms): 727 s on 16 vCPUs (Intel Xeon).", "r²SCAN bands of the undoped cell in VASP (32 atoms): 463 s on 16 vCPUs (AMD EPYC).", "r²SCAN bands of the undoped cell with carriers in a uniform background in VASP (32 atoms): 638 s on 16 vCPUs (Intel Xeon).", "TASK bands of the doped cell in VASP (32 atoms): 1,071 s on 16 vCPUs (AMD EPYC).", "TASK bands of the undoped cell in VASP (32 atoms): 834 s on 16 vCPUs (Intel Xeon).", "TASK bands of the undoped cell with carriers in a uniform background in VASP (32 atoms): 419 s on 16 vCPUs (AMD EPYC).", "LAK bands of the doped cell in VASP (32 atoms): 1,063 s on 16 vCPUs (AMD EPYC).", "LAK bands of the undoped cell in VASP (32 atoms): 888 s on 16 vCPUs (Intel Xeon).", "LAK bands of the undoped cell with carriers in a uniform background in VASP (32 atoms): 705 s on 16 vCPUs (Intel Xeon).", "HSE06 bands of the doped cell in VASP (32 atoms): 1,220 s on 32 vCPUs (AMD EPYC).", "HSE06 bands of the undoped cell in VASP (32 atoms): 987 s on 32 vCPUs (AMD EPYC).", "HSE06 bands of the undoped cell with carriers in a uniform background in VASP (32 atoms): 1,443 s on 32 vCPUs (AMD EPYC)."]}